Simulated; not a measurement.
{"formula": "KCd2F6", "space_group": "P-31m", "property": "band gap", "method": {"name": "HSE06, without phonons or spin–orbit coupling", "program": "The DFT code, with its own PAW data", "known_error": "We have no test on such magnets, and in our tests on 44 magnetic insulators of 3d metals HSE06 missed the measured gap by 0.7 eV on average."}, "notes": ["The remaining notes are on the crystal's structure and ground state.", "r²SCAN can give a metal moments that are too large, or that the real one lacks, and can choose the wrong order."], "caution": "The crystal's structure or ground state is in some doubt; see the notes after the results.", "values": {"band_gap_eV": 0.35, "gap_type": null, "least_direct_gap_eV": null, "sizes_of_the_largest_moments_within_atomic_spheres_μB": {"F": 0.21, "Cd": 0.11}}, "structure": {"cell": {"a": 5.878, "c": 5.378}, "sites": [["K", "1a", 0, 0, 0], ["Cd", "2d", "1/3", "2/3", 0.5], ["F", "6k", 0.3725, 0, 0.2877]], "relaxed_in": "r²SCAN", "starting_structure": "a calculated one from the Alexandria database"}, "ground_state": {"method": "r²SCAN", "program": "dft", "energy_above_hull_meV_per_atom": 93, "band_gap_eV": 0.0, "magnetic_order": "ferromagnetic", "kind_of_order_is_decided_in_this_method": false}, "notes_on_the_results": {"notes": ["By itself the majority spin has a gap of 6.76 eV, and the minority spin one of 0.35.", "The band edges were sought over the whole zone, but the least direct gap wasn't.", "HSE06's state is the lowest that the DFT code found in a search among other orbitals, spin states and valences, in the ground state's cell and magnetic order.", "It lies 3.9 meV per atom below the state that HSE06 reaches without a search, which has no gap.", "Its electrons have less symmetry than the structure, which wasn't relaxed in that state.", "A distortion would probably widen the gap.", "The search can miss a lower state, and doesn't try orders of the charges or orbitals that need a larger cell.", "The gap is from a k-mesh of 125 points, and changes by under 1% on one of 343.", "The remaining notes are on the crystal's structure and ground state.", "The magnetic order is undecided, since a rougher run with opposed spins, which are slight within the atomic spheres, ended near or below parallel spins and wasn't followed up.", "The crystal's carriers and moments are those of holes in its anions' p bands. A functional without exact exchange spreads such holes too far, and so can a hybrid on the same symmetric structure. A real crystal would probably trap them, on single anions or in bonds between two, and not be a magnetic metal."]}, "run_times": {"this_property": ["HSE06 single point (9 atoms, 5×5×5 k-mesh, spin-polarised): 56 s on 16 vCPUs (Intel Xeon).", "HSE06 search for a lower state of the electrons (9 atoms, 5×5×5 k-mesh, spin-polarised): 8.4 min on 16 vCPUs (Intel Xeon).", "HSE06 single point with a search for the band edges (9 atoms, 5×5×5 k-mesh, spin-polarised): 83 s on 16 vCPUs (Intel Xeon).", "HSE06 single point with a search for the band edges, on a denser k-mesh (9 atoms, 7×7×7 k-mesh, spin-polarised): 4.0 min on 16 vCPUs (Intel Xeon).", "Together these used 3.9 vCPU-hours."]}}